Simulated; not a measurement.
{"material": "Cmcm SrSn(010) on P6₃/mmc Nb₂AlC(0001)", "family": "joints between two conductors", "design": {"substrate": "Nb2AlC", "film": "SrSn", "fit": 1}, "method": "One abrupt interface between two stoichiometric slabs in vacuum, at 0 K, with the film strained to the substrate. Indices are on the axes of each space group's standard setting. Each crystal was relaxed beforehand in r²SCAN+rVV10 in VASP. The learned potential PET-MAD ranked its faces and endings, and with D3 chose the arrangement, and but for magnetic metals and some other magnets set the film's thinning and inner displacements and each slab's far face, which DFT holds as they are. r²SCAN+rVV10 in our DFT code (PAW, 480 eV, dipole correction) relaxed up to 6 Å on each side of the interface, and the same atoms of each slab alone, for up to three pairs of endings. The values are those of the pair with the highest work of separation less the cost of its two cuts, which is the potential's less what the bare slabs gain in DFT.", "check_against_measurements": {"summary": "The works were compared with published values for 30 pairs. The 6 pairs of solid elements, whose values rest on estimated surface energies, were 0.27 J/m² off (root mean square), but the 24 of a metal on a carbide, nitride or boride, mostly measured as liquid drops and then raised by 28% (the median by which the solid metals' calculated surface energies exceed their liquids' measured surface tensions), were 1.3 J/m² too high on average, and their differences hardly beat predicting none (1.15 against 1.26 J/m²). The work functions of 41 faces, nearly all of elements, were 0.31 eV off, and 0.11 eV too low on average. Works between other compounds, and the distance, are unchecked. About a fifth of the library was added after this comparison: most of its magnets, ordered alloys and semimetals, every crystal of over 24 atoms, and those with Pr, Nd or a noble gas.", "properties": {"work of separation": {"bar": "missed, with an error in a change of 1.18 J/m², against a bar of 0.45 and 1.44 for predicting no change", "least_change_taken_as_resolved": "1.45 J/m²"}, "contact potential": {"bar": "missed, with an error in a change of 0.41 eV, against a bar of 0.30 and 0.82 for predicting no change", "least_change_taken_as_resolved": "0.45 eV"}}}, "warnings": ["Nothing tests whether the two crystals would react, or whether this interface could be grown. Other faces, endings or oxygen contents can give very different values."], "caution": "Some of these results are doubtful; see the notes after them.", "substrate": {"formula": "Nb2AlC", "space_group": "P6_3/mmc", "lattice_lengths_A": [3.097, 3.097, 13.922], "face": "(0001)", "cells_in_the_ending": 1, "outer_planes_before_relaxing": "Nb, C at 1.3 Å, Nb at 2.5 Å", "bare_work_function_eV": 4.83}, "film": {"formula": "SrSn", "space_group": "Cmcm", "lattice_lengths_A": [5.071, 12.067, 4.5], "face": "(010)", "cells_in_the_ending": 1, "outer_planes_before_relaxing": "Sr, Sn at 0.7 Å, Sn at 2.6 Å", "note": "The lattice lengths are the unstrained crystal's, and the bare levels the strained film's.", "bare_work_function_eV": 2.13}, "fit": "6 cells of SrSn(010) on 16 of Nb₂AlC(0001), with [201] along [10-10], in 132.9 Å² and 176 atoms; the film is strained by +0.4% and −3.3% in the plane and +0.8% along its normal", "values": {"work_of_separation_J_per_m2": 1.83, "shortest_distance_across_A": 2.75, "contact_potential_eV": -2.7}, "standard_errors": {}, "definitions": {"work_of_separation_J_per_m2": "The energy to part the interface into two relaxed slabs, with the film still strained.", "shortest_distance_across_A": "The shortest distance between an atom of the substrate and one of the film.", "contact_potential_eV": "The film's work function less the substrate's, on the bare faces that join."}, "search": ["the learned potential PET-MAD, with D3's dispersion, relaxed 32 placings of 2 pairs of endings, and has a work of separation of 1.91 J/m² for this one", "Nb₂AlC ends, before relaxing and in one cell of its face, in Nb, C at 1.3 Å, Nb at 2.5 Å", "SrSn ends, before relaxing and in one cell of its face, in Sr, Sn at 0.7 Å, Sn at 2.6 Å"], "other_endings": ["in the same DFT with Nb₂AlC ending in Al, Nb at 2.2 Å, which ranks 0.72 J/m² behind: contact potential −2.09 eV and work of separation 1.09 J/m² (its joined cell's furthest atom, of Sn, moved 0.99 Å)"], "bonding": "shortest distance across 2.75 Å (Sn–Nb, the film's atom first); contacts within 1.17 times their covalent radii and 0.7 Å of both atoms' shortest: Sn–Nb 11.3 per nm² at 2.75–3.44 Å, Sr–Nb 4.5 per nm² at 3.25–3.53 Å", "structure": {"cell_A": [[-9.29, 5.363, 0.0], [-10.838, -8.045, 0.0], [0.0, 0.0, 38.4]], "symbols": "Al Nb C Nb Al Nb C Nb Al Nb C Nb Al Nb C Nb Al Nb C Nb Al Nb C Nb Al Nb C Nb Al Nb C Nb Al Nb C Nb Al Nb C Nb Al Nb C Nb Al Nb C Nb Al Nb C Nb Al Nb C Nb Al Nb C Nb Al Nb C Nb Al Nb C Nb Al Nb C Nb Al Nb C Nb Al Nb C Nb Al Nb C Nb Al Nb C Nb Al Nb C Nb Al Nb C Nb Al Nb C Nb Al Nb C Nb Al Nb C Nb Al Nb C Nb Al Nb C Nb Al Nb C Nb Al Nb C Nb Al Nb C Nb Sr Sn Sn Sr Sr Sn Sn Sr Sr Sn Sn Sr Sr Sn Sn Sr Sr Sn Sn Sr Sr Sn Sn Sr Sr Sn Sn Sr Sr Sn Sn Sr Sr Sn Sn Sr Sr Sn Sn Sr Sr Sn Sn Sr Sr Sn Sn Sr", "substrate_atoms": 128, "positions_from_the_learned_potential_A": [[-17.03, -0.9, 7.49], [-15.48, -1.79, 9.7], [-17.03, -2.68, 10.94], [-17.03, -0.89, 12.19], [-15.48, -1.79, 14.42], [-17.03, -0.91, 16.64], [-17.04, -2.69, 17.9], [-15.49, -1.8, 19.17], [-12.38, -3.58, 7.49], [-10.84, -4.47, 9.7], [-12.39, -5.36, 10.94], [-12.39, -3.58, 12.19], [-10.84, -4.47, 14.42], [-12.35, -3.57, 16.65], [-12.35, -5.37, 17.9], [-10.83, -4.48, 19.32], [-13.93, -0.9, 7.49], [-12.39, -1.79, 9.7], [-13.94, -2.68, 10.94], [-13.93, -0.89, 12.19], [-12.39, -1.79, 14.42], [-13.93, -0.9, 16.65], [-13.94, -2.67, 17.9], [-12.4, -1.82, 19.16], [-6.19, -3.58, 7.49], [-13.94, 0.89, 9.7], [-15.48, 0.0, 10.94], [-6.19, -3.58, 12.19], [-13.93, 0.89, 14.42], [-6.17, -3.56, 16.65], [-15.48, -0.02, 17.9], [-13.96, 0.89, 19.14], [-9.29, -3.58, 7.49], [-7.74, -4.47, 9.7], [-9.29, -5.36, 10.94], [-9.29, -3.58, 12.19], [-7.74, -4.47, 14.42], [-9.3, -3.57, 16.66], [-9.31, -5.36, 17.91], [-7.76, -4.46, 18.99], [-10.83, -0.9, 7.49], [-9.29, -1.79, 9.7], [-10.84, -2.68, 10.94], [-10.84, -0.89, 12.19], [-9.29, -1.79, 14.42], [-10.84, -0.89, 16.67], [-10.83, -2.7, 17.94], [-9.28, -1.82, 19.13], [-12.38, 1.79, 7.49], [-10.84, 0.89, 9.7], [-12.39, 0.0, 10.94], [-12.39, 1.79, 12.19], [-10.84, 0.89, 14.42], [-12.38, 1.79, 16.67], [-12.4, -0.02, 17.93], [-10.87, 0.89, 19.16], [-7.74, -0.9, 7.49], [-6.19, -1.79, 9.7], [-7.74, -2.68, 10.94], [-7.74, -0.89, 12.19], [-6.19, -1.79, 14.42], [-7.74, -0.89, 16.66], [-7.73, -2.65, 17.9], [-6.18, -1.82, 19.18], [-9.29, 1.79, 7.49], [-7.74, 0.89, 9.7], [-9.29, 0.0, 10.94], [-9.29, 1.79, 12.19], [-7.74, 0.89, 14.42], [-9.29, 1.78, 16.67], [-9.3, -0.01, 17.95], [-7.78, 0.86, 19.18], [-1.54, -0.9, 7.49], [-9.29, 3.57, 9.7], [-10.84, 2.68, 10.94], [-1.55, -0.89, 12.19], [-9.29, 3.58, 14.42], [-1.55, -0.9, 16.66], [-10.82, 2.67, 17.94], [-9.27, 3.58, 19.15], [-4.64, -0.9, 7.49], [-3.1, -1.79, 9.7], [-4.65, -2.68, 10.94], [-4.64, -0.89, 12.19], [-3.1, -1.79, 14.42], [-4.65, -0.89, 16.67], [-4.61, -2.66, 17.92], [-3.05, -1.75, 19.17], [-6.19, 1.79, 7.49], [-4.65, 0.89, 9.7], [-6.19, 0.0, 10.94], [-6.19, 1.79, 12.19], [-4.64, 0.89, 14.42], [-6.2, 1.77, 16.67], [-6.2, -0.01, 17.96], [-4.65, 0.91, 19.18], [-18.57, -3.58, 7.49], [-6.19, 3.57, 9.7], [-7.74, 2.68, 10.94], [-7.74, 4.47, 12.19], [-17.03, -4.47, 14.42], [-7.75, 4.46, 16.66], [-7.74, 2.66, 17.94], [-17.0, -4.47, 19.14], [-13.93, -6.26, 7.49], [-1.55, 0.89, 9.7], [-3.1, 0.0, 10.94], [-3.1, 1.79, 12.19], [-12.39, -7.15, 14.42], [-3.1, 1.77, 16.63], [-3.1, 0.0, 17.92], [-12.4, -7.14, 19.11], [-15.48, -3.58, 7.49], [-13.94, -4.47, 9.7], [-4.65, 2.68, 10.94], [-15.48, -3.58, 12.19], [-13.93, -4.47, 14.42], [-15.49, -3.57, 16.64], [-4.65, 2.67, 17.88], [-13.92, -4.49, 18.97], [-10.83, -6.26, 7.49], [-18.58, -1.79, 9.7], [-0.0, 0.0, 10.94], [-10.84, -6.26, 12.19], [-18.58, -1.79, 14.42], [-10.83, -6.25, 16.66], [-10.84, -8.04, 17.91], [-18.55, -1.78, 19.15], [-3.59, 0.91, 30.91], [-6.82, 1.58, 30.35], [-2.17, -1.09, 28.41], [-5.4, -0.43, 27.68], [-2.33, -0.86, 25.02], [-5.42, -0.45, 24.07], [-3.51, 0.52, 21.77], [-6.69, 1.84, 21.99], [-7.21, -1.77, 30.91], [-10.43, -1.1, 30.35], [-5.79, -3.78, 28.41], [-9.01, -3.11, 27.68], [-5.72, -3.85, 25.05], [-9.04, -3.15, 24.21], [-7.35, -1.5, 21.78], [-10.59, -1.04, 22.01], [-10.04, 2.25, 30.91], [-3.98, -2.44, 30.35], [-8.63, 0.25, 28.41], [-11.85, 0.91, 27.68], [-8.48, 0.02, 25.04], [-11.42, 1.26, 24.33], [-10.04, 2.25, 21.62], [-4.13, -2.78, 22.02], [-10.82, -4.45, 30.91], [-14.04, -3.78, 30.35], [-9.4, -6.46, 28.41], [-12.63, -5.79, 27.68], [-9.36, -6.58, 24.95], [-12.57, -5.71, 24.27], [-10.84, -4.42, 22.25], [-14.08, -4.08, 21.84], [-13.66, -0.43, 30.91], [-7.59, -5.12, 30.35], [-12.24, -2.44, 28.41], [-15.47, -1.77, 27.68], [-12.29, -2.32, 24.95], [-15.46, -1.79, 24.04], [-13.83, -0.76, 21.53], [-7.62, -4.94, 21.85], [-17.27, -3.11, 30.91], [-11.21, -7.81, 30.35], [-15.85, -5.12, 28.41], [-8.24, 3.6, 27.68], [-15.92, -5.08, 25.03], [-8.67, 3.25, 24.3], [-17.17, -2.86, 21.56], [-11.1, -7.82, 22.02]], "relaxed_positions_A": [[-17.03, -0.9, 7.49], [-15.48, -1.79, 9.7], [-17.03, -2.68, 10.94], [-17.03, -0.89, 12.19], [-15.48, -1.79, 14.42], [-17.02, -0.9, 16.68], [-17.03, -2.68, 17.94], [-15.49, -1.78, 19.21], [-12.38, -3.58, 7.49], [-10.84, -4.47, 9.7], [-12.39, -5.36, 10.94], [-12.39, -3.58, 12.19], [-10.84, -4.47, 14.42], [-12.38, -3.57, 16.68], [-12.36, -5.36, 17.94], [-10.84, -4.46, 19.24], [-13.93, -0.9, 7.49], [-12.39, -1.79, 9.7], [-13.94, -2.68, 10.94], [-13.93, -0.89, 12.19], [-12.39, -1.79, 14.42], [-13.94, -0.9, 16.69], [-13.95, -2.68, 17.95], [-12.4, -1.81, 19.17], [-6.19, -3.58, 7.49], [-13.94, 0.89, 9.7], [-15.48, 0.0, 10.94], [-6.19, -3.58, 12.19], [-13.93, 0.89, 14.42], [-6.19, -3.58, 16.64], [-15.49, 0.01, 17.95], [-13.95, 0.96, 19.11], [-9.29, -3.58, 7.49], [-7.74, -4.47, 9.7], [-9.29, -5.36, 10.94], [-9.29, -3.58, 12.19], [-7.74, -4.47, 14.42], [-9.31, -3.58, 16.66], [-9.29, -5.34, 17.94], [-7.75, -4.4, 19.07], [-10.83, -0.9, 7.49], [-9.29, -1.79, 9.7], [-10.84, -2.68, 10.94], [-10.84, -0.89, 12.19], [-9.29, -1.79, 14.42], [-10.85, -0.89, 16.7], [-10.85, -2.7, 17.94], [-9.31, -1.8, 19.13], [-12.38, 1.79, 7.49], [-10.84, 0.89, 9.7], [-12.39, 0.0, 10.94], [-12.39, 1.79, 12.19], [-10.84, 0.89, 14.42], [-12.37, 1.78, 16.66], [-12.41, -0.01, 17.96], [-10.89, 0.9, 19.19], [-7.74, -0.9, 7.49], [-6.19, -1.79, 9.7], [-7.74, -2.68, 10.94], [-7.74, -0.89, 12.19], [-6.19, -1.79, 14.42], [-7.76, -0.89, 16.66], [-7.74, -2.65, 17.89], [-6.14, -1.79, 19.11], [-9.29, 1.79, 7.49], [-7.74, 0.89, 9.7], [-9.29, 0.0, 10.94], [-9.29, 1.79, 12.19], [-7.74, 0.89, 14.42], [-9.29, 1.78, 16.69], [-9.32, 0.0, 17.96], [-7.77, 0.88, 19.14], [-1.54, -0.9, 7.49], [-9.29, 3.57, 9.7], [-10.84, 2.68, 10.94], [-1.55, -0.89, 12.19], [-9.29, 3.58, 14.42], [-1.53, -0.9, 16.65], [-10.81, 2.69, 17.95], [-9.25, 3.63, 19.15], [-4.64, -0.9, 7.49], [-3.1, -1.79, 9.7], [-4.65, -2.68, 10.94], [-4.64, -0.89, 12.19], [-3.1, -1.79, 14.42], [-4.65, -0.89, 16.63], [-4.6, -2.66, 17.86], [-3.07, -1.74, 19.09], [-6.19, 1.79, 7.49], [-4.65, 0.89, 9.7], [-6.19, 0.0, 10.94], [-6.19, 1.79, 12.19], [-4.64, 0.89, 14.42], [-6.21, 1.79, 16.66], [-6.23, -0.01, 17.9], [-4.68, 0.89, 19.08], [-18.57, -3.58, 7.49], [-6.19, 3.57, 9.7], [-7.74, 2.68, 10.94], [-7.74, 4.47, 12.19], [-17.03, -4.47, 14.42], [-7.73, 4.46, 16.67], [-7.74, 2.68, 17.95], [-16.98, -4.49, 19.14], [-13.93, -6.26, 7.49], [-1.55, 0.89, 9.7], [-3.1, 0.0, 10.94], [-3.1, 1.79, 12.19], [-12.39, -7.15, 14.42], [-3.09, 1.79, 16.63], [-3.09, 0.02, 17.88], [-12.37, -7.16, 19.09], [-15.48, -3.58, 7.49], [-13.94, -4.47, 9.7], [-4.65, 2.68, 10.94], [-15.48, -3.58, 12.19], [-13.93, -4.47, 14.42], [-15.48, -3.56, 16.67], [-4.64, 2.67, 17.88], [-13.93, -4.51, 19.07], [-10.83, -6.26, 7.49], [-18.58, -1.79, 9.7], [-0.0, 0.0, 10.94], [-10.84, -6.26, 12.19], [-18.58, -1.79, 14.42], [-10.82, -6.24, 16.68], [-10.8, -8.03, 17.9], [-18.55, -1.76, 19.16], [-3.61, 0.79, 31.42], [-6.84, 1.46, 30.86], [-2.19, -1.22, 28.92], [-5.42, -0.55, 28.18], [-2.33, -0.8, 25.46], [-5.42, -0.49, 24.88], [-3.23, 0.94, 21.41], [-6.47, 1.47, 22.25], [-7.22, -1.89, 31.42], [-10.45, -1.22, 30.86], [-5.81, -3.9, 28.92], [-9.03, -3.23, 28.18], [-5.7, -3.86, 25.46], [-9.5, -3.63, 24.65], [-7.57, -1.65, 21.46], [-10.63, -0.94, 22.28], [-10.06, 2.13, 31.42], [-4.0, -2.56, 30.86], [-8.64, 0.13, 28.92], [-11.87, 0.79, 28.18], [-8.56, -0.32, 25.38], [-11.57, 1.18, 24.86], [-9.77, 2.17, 21.49], [-4.08, -2.44, 22.22], [-10.84, -4.57, 31.42], [-14.06, -3.9, 30.86], [-9.42, -6.58, 28.92], [-12.65, -5.91, 28.18], [-9.3, -6.96, 25.4], [-12.17, -5.47, 24.64], [-10.82, -4.42, 22.11], [-14.12, -3.77, 22.23], [-13.68, -0.55, 31.42], [-7.61, -5.25, 30.86], [-12.26, -2.56, 28.92], [-15.48, -1.89, 28.18], [-12.37, -2.15, 25.46], [-15.49, -1.86, 24.77], [-13.77, -0.62, 21.45], [-7.54, -5.13, 22.23], [-17.29, -3.23, 31.42], [-11.22, -7.93, 30.86], [-15.87, -5.24, 28.92], [-8.26, 3.48, 28.18], [-15.78, -5.22, 25.47], [-9.04, 2.81, 24.33], [-17.26, -2.98, 21.51], [-11.1, -7.89, 22.23]], "largest_force_eV_per_A": 0.078}, "notes_on_the_results": {"warnings": ["The joined cell has rearranged, moving an atom of Sn in SrSn by 1.5 Å, and another search could end elsewhere.", "In the joined cell, through much of the slab of SrSn, some distances between neighbours have changed by about 0.4 Å beyond any strain, so it may no longer have the structure that is named."]}, "run_times": ["structure search with the learned potential PET-MAD and D3 (176 atoms): 194 s on 16 vCPUs (AMD EPYC).", "r²SCAN+rVV10 relaxation of a slab in our DFT code, 4 runs (128 to 176 atoms): 103 to 1,151 s each on 16 vCPUs (AMD EPYC, Intel Xeon).", "r²SCAN+rVV10 single point of a slab in our DFT code, 2 runs (176 atoms): 211 to 313 s each on 60 vCPUs (AMD EPYC).", "r²SCAN+rVV10 single point of a slab in our DFT code, 2 runs (128 atoms): 133 to 194 s each on 16 vCPUs (AMD EPYC).", "r²SCAN+rVV10 relaxation of a slab in our DFT code (48 atoms): 73 s on 16 vCPUs (Intel Xeon).", "r²SCAN+rVV10 single point of a slab in our DFT code (48 atoms): 212 s on 16 vCPUs (AMD EPYC)."]}